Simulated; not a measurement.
{"formula": "Sc2Ni4GaSi3", "space_group": "P-4m2", "property": "Bader charges", "method": {"name": "r²SCAN, with Bader's analysis of the density", "program": "our DFT code", "known_error": "In our tests on over 100 crystals, our DFT code's and VASP's mean charges of an element differed by 0.01 e in the median, and by about 0.3 e at most, in perchlorates, where our DFT code's match a calculation with all the electrons."}, "notes": ["Sites are numbered by element in the order of the structure's list, and are given only where an element's atoms differ by 0.05 e or more.", "A Bader charge is not an oxidation state: in a salt it's usually smaller, and in an alloy it also counts how the atoms share the space.", "Our own script averages the atoms' charges, and gives any maximum of the density on a bond between two like atoms of a non-metal or metalloid to those atoms.", "Electrons between the atoms, as in an electride, count as an atom's unless the density has a maximum there."], "structure": {"cell": {"a": 3.812, "c": 9.575}, "sites": [["Sc", "2g", 0, 0.5, 0.2477], ["Ni", "1a", 0, 0, 0], ["Ni", "1b", 0.5, 0.5, 0], ["Ni", "2g", 0, 0.5, 0.6395], ["Ga", "1c", 0.5, 0.5, 0.5], ["Si", "1d", 0, 0, 0.5], ["Si", "2g", 0, 0.5, 0.869]], "relaxed_in": "r²SCAN", "starting_structure": "a calculated one from the Alexandria database"}, "values": {"mean_charges_e": {"Sc": 1.65, "Ni": -0.85, "Ga": 0.14, "Si": -0.01}, "charges_of_unlike_sites_e": {"Ni1": -0.63, "Ni2": -0.63, "Ni3": -1.08}, "mean_basin_volumes_Å3": {"Sc": 11.0, "Ni": 14.8, "Ga": 13.6, "Si": 14.8}}, "ground_state": {"method": "r²SCAN", "program": "our DFT code", "energy_above_hull_meV_per_atom": 22, "magnetic_order": "none"}, "run_times": {"this_property": ["Our DFT code, r²SCAN single point with Bader charges (10 atoms, 648 k-points): 47 s on 4 vCPUs (AMD EPYC)."]}}